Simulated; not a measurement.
{"formula": "Rb2MoBr6", "space_group": "Fm-3m", "property": "relaxed structure and formation energy", "method": {"name": "r²SCAN+U+rVV10 (U = 2.7 eV on Mo)", "program": "dft", "known_error": "On oxides and halides with a U in our tests, it missed measured formation enthalpies by 0.03 eV per atom and volumes by 2% on average. Its competing phases and elements may have used any of our builds. Put on one zero, their energies agreed within 0.13 meV per atom in nine of ten, but about one magnetic run in fifty ended in another state."}, "notes": ["A learned potential took the relaxation's first steps, and DFT finished it. No distortion of lower symmetry was looked for, except any that an order of spins or orbitals brings, so the crystal may be unstable against one.", "The hull is built from a list of measured and predicted phases of these elements, in the same method. Most of those were relaxed by a learned potential and then loosely by DFT, which in a few left the potential's cell as it was.", "The energies of the metals with a U, and of O₂, F₂ and Cl₂, each have a shift that is fitted to measured formation enthalpies.", "The formation energy is relative to bcc Rb, Mo's fitted energy and solid Br₂.", "Our list of phases has no other structure of this formula, so none was compared.", "r²SCAN+U+rVV10 can choose the wrong magnetic order, or give one to a crystal that really has none."], "caution": "Some of these results are doubtful; see the notes after them.", "values": {"formation_energy_eV_per_atom": -1.326, "energy_above_hull_meV_per_atom": 3, "band_gap_eV": 0.74, "gap_is_direct": false, "least_direct_gap_eV": 0.89, "density_g_per_cm3": 4.34, "volume_Å3_per_atom": 31.75, "magnetic_order": "ferromagnetic", "kind_of_order_is_decided_in_this_method": false, "net_moment_μB_per_formula_unit": 2.0, "dimensions_of_bonding": 3, "is_polar": false, "nearest_neighbours_Å": {"Mo–Br": 2.55, "Rb–Br": 3.7}, "neighbours": {"Rb": "12 Br at 3.70 Å [RbBr₁₂ cuboctahedron]", "Mo": "6 Br at 2.55 Å [MoBr₆ octahedron]", "Br": "1 Mo at 2.55 Å and 4 Rb at 3.70 Å"}, "lowest_mixture_of_other_formulas": [{"formula": "Rb3Mo2Br9", "space_group": "P6_3/mmc", "share_of_atoms": 0.778, "formation_energy_eV_per_atom": -1.406, "structure_is_from": "the Materials Project"}, {"formula": "RbBr3", "space_group": "Pnma", "share_of_atoms": 0.222, "formation_energy_eV_per_atom": -1.063, "structure_is_by_analogy": true}], "energy_above_that_mixture_meV_per_atom": 3}, "structure": {"cell": {"a": 10.456}, "sites": [["Rb", "8c", 0.25, 0.25, 0.25], ["Mo", "4a", 0, 0, 0], ["Br", "24e", 0.2443, 0, 0]], "relaxed_in": "r²SCAN+U+rVV10 (U = 2.7 eV on Mo)", "before_relaxation": {"source": "a calculated one from the Materials Project", "space_group": "Fm-3m", "cell": {"a": 10.545}, "sites": [["Rb", "8c", 0.25, 0.25, 0.25], ["Mo", "4a", 0, 0, 0], ["Br", "24e", 0.2415, 0, 0]]}}, "notes_on_the_results": {"notes": ["The magnetic order is undecided, since the lowest states are too close to rank with confidence. The spins lie 7.4 Å or more apart and hardly couple, so they would be paramagnetic at all but the lowest temperatures.", "The gap depends on the order: in r²SCAN+U+rVV10 and on the same k-points, another state, with opposed spins and no net moment, has a gap that is 0.25 eV wider.", "Occupations of the d shells' natural orbitals, out of 1 for each spin, with U = 2.7 eV on Mo: Mo, majority 0.99 × 2, 0.48 × 2, 0.32 and minority 0.41 × 2, 0.18, 0.14 × 2.", "The electrons with a U may settle in several states, and this is the lowest that a search found in this cell. The orbitals with a U have less symmetry than the starting structure, and the atoms were free to follow.", "The band gap is indirect, from X to Γ. Both edges of the gap belong to the majority spin. The least direct gap within one spin lies at Γ.", "The gap in r²SCAN+U+rVV10 may be too narrow, but a U on Mo or W can also open a gap in a crystal that is really a metal."]}, "run_times": {"relaxation_and_ground_state": ["The learned potential PET-MAD, first guess at the structure, which DFT may not use (9 atoms): 12 s on 4 vCPUs (Intel Xeon).", "r²SCAN+U+rVV10 single point, 3 runs (9 atoms): from 13 s (50 k-points, light settings) to 47 s (3×3×3 k-mesh, spin-polarised) on 4 vCPUs (Intel Xeon), summing to 92 s.", "r²SCAN+U+rVV10 search for the lowest filling of the orbitals, 3 runs (9 atoms, 2×2×2 k-mesh, spin-polarised, light settings): 16 s to 3.7 min each on 4 vCPUs (Intel Xeon), summing to 7.1 min.", "r²SCAN+U+rVV10 single point, 11 runs (9 atoms, spin-polarised): from 7 s (16 k-points, light settings) to 21 s (128 k-points) on 4 vCPUs (Intel Xeon), summing to 2.3 min.", "r²SCAN+U+rVV10 single point, 2 runs (18 atoms, 32 k-points, spin-polarised, light settings): 7 to 17 s each on 16 vCPUs.", "r²SCAN+U+rVV10 relaxation, 6 runs (spin-polarised): from 5 s (9 atoms, 4×4×4 k-mesh, 6 steps) to 37 s (18 atoms, 64 k-points, 2 steps) on 16 vCPUs, summing to 98 s.", "r²SCAN+U+rVV10 single point with band energies, 2 runs (9 atoms, 128 k-points, spin-polarised): 11 s (bands at 60 k-points) and 16 s (bands at 9 k-points) on 16 vCPUs (Intel Xeon).", "Together these used 84 vCPU-minutes."]}}